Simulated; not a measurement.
{"formula": "VS", "space_group": "Cmcm", "property": "thermal expansion", "method": {"name": "the quasi-harmonic approximation to first order (Grüneisen's relation), by finite displacements in r²SCAN", "program": "The DFT code for the forces and stresses, with our own scripts for the phonons and their sums", "known_error": "In our test of r²SCAN on 31 insulators without moments, mostly simple and all bonded in three dimensions, the mean coefficient near 300 K was typically 9% from the measured one, and nine in ten were within 20%, while the seven whose axes were compared, all uniaxial, were typically 1 × 10⁻⁶/K off along an axis and 4 at worst, which a crystal that expands more may exceed."}, "notes": ["The phonons are frozen waves at 2 special wavevectors, in supercells of up to 64 atoms, with the crystal pulled and pushed by up to 0.8%.", "The modes and the stiffness are kept as at 0 K, so above 300 K a real crystal's coefficient usually rises further than these do.", "The full quasi-harmonic approximation, which lets the crystal soften as it swells and here, as a simplification, takes each frequency as a straight line in the strain, tends to overshoot in insulators.", "The listed modes are at the volume of 0 K, and their Grüneisen parameters are for pressure from all sides. A single mode's is less sure than a group's, above all at a low frequency.", "Left out are defects, melting and other changes of phase, and any anharmonicity beyond the modes' shift with strain.", "The spins are held in their order of 0 K at every temperature, so the change of volume as that order is lost, as in Invar, is left out too, as is their heat capacity.", "Heat's excitation of an ion's low-lying d or f levels isn't calculated, so where such levels are unequally filled the axes can be far off.", "A mean coefficient is over the directions, and at one temperature unless a range is named. The bulk moduli are Reuss's bound. Those at 0 and 300 K are the static lattice's at those temperatures' volumes, so they have only the softening that comes from swelling. The modes are grouped by frequency, and their Grüneisen parameters are weighted by heat capacity. Those, the thermal pressures and any compliances are at the volume of 0 K with zero-point motion, and the mean coefficient is the thermal pressure over three times the modulus there.", "Wavevectors q are in the reciprocal axes of the conventional cell.", "The remaining notes are on the crystal's structure and ground state.", "The crystal's structure is within 0.1 Å of space group P6_3/mmc.", "r²SCAN can choose the wrong magnetic order, or give one to a crystal that really has none."], "caution": "The crystal's structure or ground state is in some doubt; see the notes after the results.", "structure": {"cell": {"a": 3.483, "b": 6.154, "c": 5.848}, "sites": [["V", "4a", 0, 0, 0], ["S", "4c", 0, 0.3296, 0.25]], "relaxed_in": "r²SCAN", "starting_structure": "a measured one from the Crystallography Open Database"}, "values": {"mean_linear_expansion_at_300_K_1e-6_per_K": 10.1, "expansion_by_axis_at_300_K_1e-6_per_K": {"a": 10.4, "b": 9.6, "c": 10.3}, "thermal_pressure_by_axis_at_300_K_MPa_per_K": {"a": 2.7, "b": 2.7, "c": 3.3}, "compliances_at_0_K_per_TPa": {"S11": 8.93, "S22": 8.34, "S33": 7.33, "S12": -1.81, "S13": -2.64, "S23": -2.52}, "mean_linear_expansion_by_temperature_1e-6_per_K": {"100 K": 4.2, "200 K": 8.6, "300 K": 10.1, "400 K": 10.7, "500 K": 11.0, "700 K": 11.3, "1000 K": 11.4, "1300 K": 11.5}, "mean_linear_expansion_from_300_to_1000_K_1e-6_per_K": 11.1, "fully_quasi_harmonic_expansion_at_300_K_1e-6_per_K": 10.5, "mean_gruneisen_parameter_at_300_K": 1.22, "mean_frequency_by_third_of_the_modes_cm-1": {"lowest": 148, "middle": 249, "highest": 327}, "gruneisen_parameter_by_third_of_the_modes": {"lowest": 0.8, "middle": 1.4, "highest": 1.5}, "part_of_mean_expansion_by_third_of_the_modes_1e-6_per_K": {"lowest": 2.3, "middle": 4.0, "highest": 3.8}, "thermal_pressure_at_300_K_MPa_per_K": 2.8, "zero_point_swelling_percent_of_volume": 0.65, "volume_at_300_K_Å3_per_atom": 15.86, "density_at_300_K_g_per_cm3": 4.35, "static_bulk_modulus_GPa": 96, "bulk_modulus_at_0_K_GPa": 94, "bulk_modulus_at_300_K_GPa": 92, "heat_capacity_at_constant_pressure_at_300_K_J_per_K_mol_atoms": 22.4, "specific_heat_at_300_K_J_per_g_K": 0.539, "calculated_wavevectors": [{"at": "q = (1/8, 1/4, 1/4)", "percent_of_zone": 50.0, "modes_as_cm-1_and_gruneisen_parameter": [[74, 0.2], [89, 1.1], [135, 0.5], [145, 1.1], [156, 1.2], [158, 0.9], [169, 1.0], [184, 1.49], [197, 0.98], [205, 1.3], [216, 1.38], [225, 1.44], [277, 1.65], [284, 1.7], [297, 1.48], [301, 1.6], [306, 1.42], [311, 1.44], [316, 1.6], [323, 1.47], [327, 1.36], [340, 1.59], [345, 1.39], [350, 1.29]]}, {"at": "q = (3/8, 1/4, 1/4)", "percent_of_zone": 50.0, "modes_as_cm-1_and_gruneisen_parameter": [[117, 0.0], [133, 0.4], [137, 0.0], [152, 0.8], [160, 0.6], [170, 0.78], [189, 1.13], [194, 1.25], [194, 1.14], [199, 1.27], [208, 1.33], [226, 1.23], [276, 1.65], [278, 1.72], [292, 1.72], [300, 1.51], [302, 1.71], [310, 1.7], [323, 1.37], [328, 1.5], [333, 1.55], [335, 1.54], [336, 1.47], [343, 1.42]]}]}, "measured": ["Measured on VS (phase not stated): density 4.89 g/cm³ (specific gravity).", "Measured on VS (hexagonal, P63/mmc): density 4.89 g/cm³ (theoretical density).", "Measured on VS (P63/mmc): volume 14.21 Å³/atom (diffraction)."], "ground_state": {"method": "r²SCAN", "program": "dft", "energy_above_hull_meV_per_atom": 0, "magnetic_order": "antiferromagnetic"}, "notes_on_the_results": {"notes": ["As a check, a set that samples the zone more coarsely (4 special wavevectors, in supercells of up to 32 atoms) gives a mean coefficient of 10.3 × 10⁻⁶/K and a mean Grüneisen parameter of 1.24, both at 300 K. Along an axis the two sets' coefficients differ by up to 1.0 × 10⁻⁶/K. Both sets were chosen from the lattice alone, since none of the learned potentials could guide the choice.", "In the coarser set of wavevectors, the Grüneisen parameters of the groups of modes differ by up to 0.05, and their mean frequencies by up to 1%.", "No mode at these wavevectors has a negative Grüneisen parameter.", "In DFT the crystal has no imaginary mode at the wavevectors that were calculated for these numbers, at the volume that it has at rest. But in the learned potential PET-OMat, which relaxes the structure in place of DFT, the crystal doesn't keep its structure. None of the distortions that DFT tried, which a separate search in learned potentials chose and which were frozen in with nothing relaxed, lowers its energy by as much as 0.3 meV per atom. If it has a very soft mode after all, so few wavevectors miss what that adds.", "The modes are counted in a larger cell than the crystal's primitive one, so each listed wavevector also has those that are folded onto it.", "A separate calculation of its harmonic spectrum, by frozen waves, found no imaginary mode at its own wavevectors.", "The remaining notes are on the crystal's structure and ground state.", "Its volume ends 11% larger than in the measured structure from which it began, which is beyond the usual error.", "The crystal's relaxation began in space group Pnma with 8 atoms in the primitive cell, and ended within 0.03 Å of the higher symmetry of space group Cmcm.", "In its magnetic order, a distortion shifts atoms by up to 0.09 Å, which is averaged out in the structure that is given.", "Without a U, the gap in r²SCAN of a compound with moments on an open d shell can be several times too narrow."]}, "run_times": {"this_property": ["The learned potential PET-OMat, relaxation (8 atoms): 11 s on 4 vCPUs (AMD EPYC).", "The learned potential PET-OMat, search for soft phonons and shears in small supercells, with nothing relaxed (16-atom unit cell, 15 irreducible q-points): 27 s on 4 vCPUs (AMD EPYC).", "The learned potential PET-MAD, search for soft phonons and shears in small supercells, with nothing relaxed (16-atom unit cell, 15 irreducible q-points): 44 s on 4 vCPUs (AMD EPYC).", "r²SCAN single point, 236 runs (spin-polarised): from 9 s (16 atoms, 144 k-points) to 6.4 min (64 atoms, 32 k-points) on 16 vCPUs, summing to 9.5 h.", "r²SCAN single point, 21 runs (16 atoms, 96 k-points, spin-polarised): 22 to 25 s each on 4 vCPUs (Intel Xeon), summing to 8.4 min.", "r²SCAN single point (16 atoms, 96 k-points, spin-polarised): 22 s on 4 vCPUs (AMD EPYC).", "Together these used 152 vCPU-hours."]}}